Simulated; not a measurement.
{"formula": "Pd3ScO6", "space_group": "Cmmm", "property": "orbital make-up of the electronic states", "method": {"name": "r²SCAN, with Löwdin's projections of the states", "program": "our DFT code", "known_error": "In our tests on 61 crystals, our DFT code and VASP agreed within 0.05 eV on a centre and 1 point on a share nine times in ten, but another choice of orbitals often changes a share by 10 to 60% of itself, and typically moves a centre by 0.1 eV, or by 0.3 for an early metal's d and 0.7 for a metal's p."}, "notes": ["Our DFT code projects the states on free atoms' orbitals, made orthogonal by Löwdin's method, and our own script averages over energy, so counts and shares are approximate.", "A shell's centre is the mean energy of the middle 80% of its filled states, over all its element's atoms, and its marks are the means around their 10% and 90% points. Its count includes its share of the bonds, so a formally empty shell has one too.", "What a shell has below the lowest energy that is counted, as in the 2s bands of N, O and F, is left out, so its count can be short.", "Energies are from the Fermi level, and states are counted down to −12 eV. A shell may have gaps between its marks, so its centre is a mean and needn't be a level. Weight in a distant band can pull a mark far out, and the centre too.", "Densities of states are of both spins, and are converged to about 5%, except beside narrow peaks and in dips. Those at the Fermi level are averaged over about 0.1 eV, so beside a steep edge they take in its tail.", "The rest of the states lies in shells that aren't named, such as most elements' outer s, or in no orbital, as between the atoms. Most metals' empty p shells aren't projected on, so their neighbours' counts and shares take in part of that weight.", "The d shell of Sc is wide enough to take in part of the neighbours' states, so its weight in the filled states and at the Fermi level can be too high.", "The remaining notes are on the crystal's structure and ground state.", "Without a U, r²SCAN can turn an insulating oxide or halide with moments into a metal.", "r²SCAN can give a metal moments that are too large, or that the real one lacks, and can choose the wrong order."], "caution": "The crystal's structure or ground state is in some doubt; see the notes after the results.", "structure": {"cell": {"a": 6.932, "b": 9.877, "c": 3.325}, "sites": [["Pd", "2a", 0, 0, 0], ["Pd", "4f", 0.25, 0.25, 0.5], ["Sc", "2b", 0.5, 0, 0], ["O", "4j", 0, 0.3561, 0.5], ["O", "8p", 0.2166, 0.1269, 0]], "relaxed_in": "r²SCAN", "starting_structure": "a calculated one from the Alexandria database"}, "values": {"filled_shells": {"Pd 4d": {"electrons_per_atom": 8.2, "centre_eV": -3.94, "lower_mark_eV": -7.3, "upper_mark_eV": -1.6}, "Sc 3d": {"electrons_per_atom": 1.1, "centre_eV": -4.82, "lower_mark_eV": -7.4, "upper_mark_eV": -2.1}, "O 2p": {"electrons_per_atom": 4.9, "centre_eV": -4.92, "lower_mark_eV": -7.5, "upper_mark_eV": -2.1}}, "states_at_the_fermi_level_per_eV_per_atom": 0.26, "mean_states_per_eV_per_atom_in_ranges_from_the_fermi_level": {"−1.5 to 0 eV": 0.2, "−0.3 to 0 eV": 0.15, "0 to 0.3 eV": 0.51, "0 to 1.5 eV": 0.45}, "shares_at_the_fermi_level_percent": {"Pd 4d": 51, "O 2p": 33, "Sc 3d": 5, "the rest": 10}, "states_at_the_fermi_level_per_eV_per_atom_of_its_element": {"Pd 4d": 0.44, "Sc 3d": 0.14, "O 2p": 0.14}}, "ground_state": {"method": "r²SCAN", "program": "our DFT code", "energy_above_hull_meV_per_atom": 41, "magnetic_order": "antiferromagnetic", "kind_of_order_is_decided_in_this_method": false}, "notes_on_the_results": {"notes": ["Within 1.5 eV of the Fermi level the density of states, per eV and atom and averaged over about 0.1 eV, is highest (0.61) at +0.55 eV. It stays above half of that from +0.03 to +1.33 eV. Within 1.5 eV of the Fermi level it is lowest (0.015) at −0.65 eV.", "The remaining notes are on the crystal's structure and ground state.", "The magnetic order is undecided, since the lowest states are too close to rank with confidence."]}, "run_times": {"this_property": ["Our DFT code, r²SCAN single point with density of states (10 atoms, 396 k-points, 2,880-point k-mesh for the density of states, spin-polarised): 71 s on 16 vCPUs (AMD EPYC)."]}}